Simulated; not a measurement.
{"formula": "Zr4AlSnC2", "space_group": "P-6m2", "property": "Mössbauer parameters", "of": {"nucleus": "119Sn"}, "method": {"name": "r²SCAN", "program": "dft", "known_error": "In our tests its isomer shifts missed 27 measured ones by 0.12 mm/s on average, and its splittings were typically a quarter off, and too large for tin(II)."}, "notes": ["The parameters are for atoms at rest. Velocities are for the γ ray of 23.87 keV. The splitting has the sign of eQVzz, for the excited level's tabulated quadrupole moment Q of −132 mb (Stone, IAEA, INDC(NDS)-0833, 2021).", "The isomer shift is against CaSnO₃ or SnO₂, from the density at the nucleus by a straight line that is fitted to the measured shifts of 27 sites. How well it ranks similar crystals hasn't been tested.", "Spin–orbit coupling is left out, which can move the gradients at and beside Sn. In our tests it moved some heavy elements' by next to nothing, and Bi's in Bi₂Se₃ by over half."], "values": {"sites": {"Sn": {"isomer_shift_mm_per_s": 2.09, "quadrupole_splitting_mm_per_s": 2.66, "Vzz_1e21_V_per_m2": -32.1, "asymmetry": 0, "Vzz_axis": "along c"}}}, "structure": {"cell": {"a": 3.35, "c": 14.589}, "sites": [["Zr", "2g", 0, 0, 0.3332], ["Zr", "2h", "1/3", "2/3", 0.1614], ["Al", "1a", 0, 0, 0], ["Sn", "1d", "1/3", "2/3", 0.5], ["C", "2i", "2/3", "1/3", 0.2477]], "relaxed_in": "r²SCAN", "starting_structure": "a calculated one, made by putting other elements into a structure from the Materials Project or the Crystallography Open Database and relaxing it with the learned potential PET-OMat"}, "ground_state": {"method": "r²SCAN", "program": "dft", "energy_above_hull_meV_per_atom": 33, "magnetic_order": "none"}, "notes_on_the_results": {"notes": ["By Löwdin's projections, Sn's valence shell holds 1.45 s and 2.86 p electrons, of which the p orbital along the axis of Vzz holds 1.23 electrons, and the two across it 0.82 each on average. These counts move charge from anions to cations, so they compare only between sites with like neighbours, and to about 0.03 electron. In our tests such counts followed large changes of a gradient, but not always those of about 10%. In a few test crystals an s electron was worth about +3.6 mm/s of shift, and a p electron −0.4."]}, "run_times": {"this_property": ["r²SCAN single point with electric field gradients (8 atoms, 3,456 k-points): 12 s on 16 vCPUs (AMD EPYC).", "r²SCAN single point with electric field gradients (8 atoms, 1,805 k-points): 25 s on 4 vCPUs (AMD EPYC).", "r²SCAN single point (8 atoms, 900 k-points): 21 s on 4 vCPUs (AMD EPYC).", "Together these used 6.3 vCPU-minutes."]}}